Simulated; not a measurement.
{"formula": "Sr5Si2P6", "space_group": "Pbam", "property": "spin–orbit splittings at the band edges", "method": {"name": "r²SCAN with spin–orbit coupling", "program": "dft", "known_error": "In our tests on 11 semiconductors with no atom heavier than tellurium, r²SCAN's split-off energies were typically 5% under the measured ones (in Carrier and Wei, arXiv:cond-mat/0403409), while its gaps are usually too narrow, and its spin splittings have had only one test against measurement (Sakano et al., arXiv:1205.3005)."}, "notes": ["The bands, and so the gap, were made self-consistent with spin–orbit coupling, with no atom moved.", "The crystal has an inversion, which with time reversal keeps every level twofold, so no band's spins are split.", "Coordinates of k are in the reciprocal axes of the conventional cell."], "caution": "The crystal's structure or ground state is in some doubt; see the notes after the results.", "values": {"r²SCAN_gap_without_the_coupling_eV": 0.51, "r²SCAN_gap_with_the_coupling_eV": 0.5, "valence_top_at": "near k = (0.33, 0.33, 0)", "conduction_bottom_at": "Γ", "valence_spin_splitting_meV": 0, "valence_spin_splitting_coefficient_α_eV_Å": 0, "conduction_spin_splitting_meV": 0, "conduction_spin_splitting_coefficient_α_eV_Å": 0}, "structure": {"cell": {"a": 11.959, "b": 13.621, "c": 3.942}, "sites": [["Sr", "2a", 0, 0, 0], ["Sr", "4g", 0.1192, 0.2356, 0], ["Sr", "4g", 0.123, 0.5721, 0], ["Si", "4h", 0.2227, 0.9022, 0.5], ["P", "4g", 0.1471, 0.8199, 0], ["P", "4h", 0.09, 0.3957, 0.5], ["P", "4h", 0.1779, 0.0648, 0.5]], "relaxed_in": "r²SCAN+rVV10", "starting_structure": "a guess, made by putting other elements into another crystal's structure, and relaxing or resizing it with learned potentials"}, "ground_state": {"method": "r²SCAN+rVV10", "program": "dft", "energy_above_hull_meV_per_atom": 58, "magnetic_order": "none"}, "notes_on_the_results": {"notes": ["Without the coupling, neither edge is a threefold level that lies clear of the other bands, so no split-off energy is given.", "The remaining notes are on the crystal's structure and ground state.", "In r²SCAN+rVV10, a gap as narrow as this crystal's is often half the real one, or less."]}, "run_times": {"this_property": ["r²SCAN single point (26 atoms, 20 k-points): 18 s on 4 vCPUs (AMD EPYC).", "r²SCAN single point (26 atoms, 56 k-points): 12 s on 16 vCPUs (AMD EPYC).", "r²SCAN single point with band energies, 3 runs (26 atoms, 40 k-points): from 7 s (bands at 7 k-points) to 27 s (bands at 74 k-points) on 16 vCPUs (AMD EPYC), summing to 46 s.", "r²SCAN+SOC single point with band energies (26 atoms, 24 k-points, with a search for the band edges over many further k-points): 43 s on 16 vCPUs (AMD EPYC).", "Together these used 28 vCPU-minutes."]}}